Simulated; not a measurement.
{"formula": "Fr2LiPuBr6", "space_group": "Fm-3m", "property": "effective masses", "method": {"name": "r²SCAN+rVV10 without spin–orbit coupling or phonons, as the bare bands' conductivity masses, averaged over each edge's carriers at 300 K", "program": "The DFT code and BoltzTraP2 26.3.1"}, "notes": ["The distance to the next band is the least at one k-point, among the states within 0.1 eV of the edge.", "The masses are averaged over magnetic domains.", "A density-of-states mass is that of one band with both spins which would hold as many carriers.", "The moments are held in their order, which a real crystal may have lost at 300 K. Another order, even of nearly the same energy, can halve or double a heavy mass.", "Values are capped at 50 mₑ. A heavier mass is only rough, and the interpolation's noise can make it far too light.", "In reality an actinide's 5f bands are much changed by spin–orbit coupling and by correlation, which are left out, so the figures for any edge that is made of them are only a rough guide.", "The remaining notes are on the crystal's structure and ground state.", "Nearly all the compounds of Fr from which the hull is built are copies of like elements' compounds, so a missing competing phase is likelier than usual.", "A partly filled 5f shell has several states in r²SCAN, and a calculation can end in one that is up to 0.1 eV per atom above the lowest, with another gap and another ranking of the magnetic orders.", "r²SCAN puts the filled 5f levels of plutonium too high and the empty ones too low, so the real gap may be much wider than r²SCAN's, as it was by 1.5 to 2 eV in our tests of three dioxides.", "With spin–orbit coupling a gap in r²SCAN+rVV10 is usually too narrow, so it needn't be nearer the real one than the gap without.", "r²SCAN+rVV10 can choose the wrong magnetic order, or give one to a crystal that really has none."], "caution": "Some of these results are doubtful; see the notes after them.", "values": {"electron_mass_mₑ": 11, "electron_density_of_states_mass_mₑ": 8.5, "effective_density_of_conduction_states_at_300_K_per_cm3": 6.2e+20, "conduction_bottom_at": "L", "distance_to_the_next_conduction_band_of_its_spin_eV": 0.01, "distance_to_the_conduction_bottom_of_the_other_spin_eV": 1.67, "hole_mass_mₑ": "over 50", "hole_density_of_states_mass_mₑ": 24, "effective_density_of_valence_states_at_300_K_per_cm3": 3e+21, "valence_top_at": "X", "distance_to_the_next_valence_band_of_its_spin_eV": 0.05, "distance_to_the_valence_top_of_the_other_spin_eV": 1.56}, "structure": {"cell": {"a": 11.138}, "sites": [["Fr", "8c", 0.25, 0.25, 0.25], ["Li", "4a", 0, 0, 0], ["Pu", "4b", 0.5, 0.5, 0.5], ["Br", "24e", 0.2441, 0, 0]], "relaxed_in": "r²SCAN+rVV10", "starting_structure": "a guess, made by putting other elements into another crystal's structure, with its cell estimated from like compounds, by learned potentials and a fit to DFT's volumes"}, "ground_state": {"method": "r²SCAN+rVV10", "program": "dft", "energy_above_hull_meV_per_atom": 0, "magnetic_order": "ferromagnetic", "kind_of_order_is_decided_in_this_method": false}, "notes_on_the_results": {"notes": ["The valence band comes within 0.02 eV of its top at L too.", "Holes, whose edge lies at X: 2200 mₑ in all directions. Their band comes within 0.02 eV of that edge at L, where the gap counts as direct. Their density-of-states mass, that of one band with both spins which would hold as many carriers as all their valleys do, is 24.1 mₑ. At the edge's own wavevector, the next band of its spin lies 0.07 eV lower. Among the states within 0.1 eV of the edge, that vertical distance falls to about 0.05 eV. The other spin's edge lies about 1.56 eV lower.", "HSE06 puts the conduction bottom at X, so the electrons' masses may differ from these.", "HSE06 puts the valence top at Γ, so the holes' masses may differ from these.", "The gap of these bands, 1.08 eV, is well under HSE06's, 3.36, so their edges may be other states than the real ones, or have other shapes.", "The remaining notes are on the crystal's structure and ground state.", "The ground state's moments on plutonium are the spins alone, without the orbital moments that spin–orbit coupling brings. The real moments on plutonium, and their order, may be quite different, or they may vanish.", "A distortion to a lower symmetry strains the crystal by up to 0.5% and shifts atoms by up to 0.02 Å, which is averaged out in the structure that is given."], "on_the_method": {"known_error": "We have no test on magnets or on bands as narrow as its electrons' and holes', whose masses depend strongly on the functional, and whose real carriers often hop as small polarons."}}, "run_times": {"this_property": ["r²SCAN+rVV10 single point with band energies, 5 runs (10 atoms, 120 k-points, spin-polarised): from 52 s (bands at 1 k-point) to 2.9 min (bands at 320 k-points) on 16 vCPUs (Intel Xeon), summing to 8.3 min.", "BoltzTraP2, band interpolation and Boltzmann transport (10 atoms, 6 bands, 266 irreducible k-points): 4 s on 4 vCPUs (Intel Xeon).", "Together these used 2.2 vCPU-hours."]}}